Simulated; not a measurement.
{"formula": "Ca4AsNSe", "space_group": "I4mm", "property": "band gap", "method": {"name": "HSE06, without phonons or spin–orbit coupling, but for the values that name the coupling", "program": "dft", "known_error": "In our tests on 150 semiconductors to which it gave 1 to 4 eV, HSE06 missed the measured gap by 0.3 eV on average, and was up to about 1 eV too narrow in ionic ones."}, "notes": ["Coordinates of k are in the reciprocal axes of the conventional cell."], "values": {"band_gap_eV": 1.8, "gap_type": "indirect", "valence_top_at": "Γ", "conduction_bottom_at": "zone-boundary point k = (0, 0, 1)", "least_direct_gap_eV": 2.1, "least_direct_gap_at": "Γ", "band_gap_with_spin_orbit_eV": 1.76}, "structure": {"cell": {"a": 4.637, "c": 15.121}, "sites": [["Ca", "2a", 0, 0, 0], ["Ca", "2a", 0, 0, 0.3279], ["Ca", "4b", 0, 0.5, 0.1597], ["As", "2a", 0, 0, 0.5237], ["N", "2a", 0, 0, 0.1725], ["Se", "2a", 0, 0, 0.8047]], "relaxed_in": "r²SCAN", "starting_structure": "a calculated one from the Alexandria database"}, "ground_state": {"method": "r²SCAN", "program": "dft", "energy_above_hull_meV_per_atom": 34, "band_gap_eV": 1.31, "magnetic_order": "none"}, "notes_on_the_results": {"notes": ["The gap with spin–orbit coupling is HSE06's, less the 0.04 eV that the coupling takes from the gap in r²SCAN on this structure."]}, "run_times": {"this_property": ["HSE06 single point with band energies (7 atoms, 147 k-points, bands at 1 k-point): 36 s on 16 vCPUs (AMD EPYC).", "r²SCAN+SOC single point with band energies (7 atoms, 75 k-points, with a search for the band edges over many further k-points): 23 s on 16 vCPUs (AMD EPYC).", "Together these used 16 vCPU-minutes.", "Of these, the runs added for a study of the band edges with spin–orbit coupling (methods run: r²SCAN+SOC) used 6.1 vCPU-minutes.", "A calculation may also rest on runs that weren't added for it."]}}